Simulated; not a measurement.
{"series": "Exchange of hydroxide, oxide or water for C₃H₄O₄, to give W(VI) with n × malonate, at a net charge of −1", "what_changes": "the number of ligands, n", "about": "These values are gathered from the members' own records, and the series may have further members that aren't given here. A pair of members is compared in the methods that have both. The methods disagree on it if two put it in opposite orders, each by more than any stated margin, and it's otherwise too close to tell if one is within that margin. Signs are counted likewise. A percentage is null where the mean size is within the margin. Agreement between methods doesn't show that they're right.", "quantities": [{"quantity": "log₁₀ K of exchange, with 12 outer waters", "methods_and_checks": ["Single points in def2-TZVPD and SMD water, with any CCSD(T) in a local approximation (DLPNO) and near its basis limit, on B3LYP-D4's structures and vibrations of the lowest forms that a learned potential proposed, at 25 °C. Any CCSD(T) has ωB97M-V's outer waters. All methods share their arrangements, which scatter by about 6 kJ/mol a solute, so small differences between members may be chance. We found too few measured constants of this sort to check it. As a rough guide, this is the check of our binding constants. Against 553 binding constants that were measured, or follow from measured constants, ωB97M-V's values with 12 outer waters were 2.5 powers of ten off on average (50% of their mean size), with a mean error of +1.8.", {"for": ["n = 1"], "about": "The local approximation can err more for a metal's oxo ions than for other species. On seven such reactions it was within 0.04 eV of canonical CCSD(T) for four, and off by 1.0, 2.2 and 2.3 powers of ten for the rest, the last being for HMnO₄'s pKa with no outer waters, which it puts at −2.0 against the canonical −4.3 (about 50% off)."}], "members": [{"member": "n = 1", "note": "[WO₃(OH)]⁻ + C₃H₄O₄ ⇌ [WO₂(C₃H₂O₄)(OH)(H₂O)]⁻.", "ωB97M-V": 7.1, "PBE0-D3(BJ)": 3.3, "r²SCAN-D4": 5.9, "CCSD(T)": 5.8}, {"member": "n = 2", "note": "[WO₂(C₃H₂O₄)(OH)(H₂O)]⁻ + C₃H₄O₄ ⇌ [WO₂(C₃H₃O₄)₂(OH)]⁻ + H₂O.", "ωB97M-V": -3.1, "PBE0-D3(BJ)": -4.0, "r²SCAN-D4": -4.7}], "agreement": {"margin": 0.5, "all methods": {"on_each_member's_sign": {"agree": 2, "disagree": 0}, "on_each_pair's_order": {"agree": 1, "disagree": 0}}, "PBE0-D3(BJ) against ωB97M-V": {"on_each_member's_sign": {"agree": 2, "disagree": 0}, "on_each_pair's_order": {"agree": 1, "disagree": 0}, "mean_difference": -2.35, "mean_absolute_difference_as_percent_of_the_mean_size": 46.1, "mean_absolute_difference_in_changes_between_members_as_percent_of_their_mean_size": 28.4}, "r²SCAN-D4 against ωB97M-V": {"on_each_member's_sign": {"agree": 2, "disagree": 0}, "on_each_pair's_order": {"agree": 1, "disagree": 0}, "mean_difference": -1.4, "mean_absolute_difference_as_percent_of_the_mean_size": 27.5, "mean_absolute_difference_in_changes_between_members_as_percent_of_their_mean_size": 3.9}}}, {"quantity": "log₁₀ K of exchange, with no outer waters", "methods_and_checks": ["Single points in def2-TZVPD and SMD water, with any CCSD(T) in a local approximation (DLPNO) and near its basis limit, on B3LYP-D4's structures and vibrations of the lowest forms that a learned potential proposed, at 25 °C. Each species' form was chosen by ωB97M-V, allowing for outer waters, and so needn't be its lowest without them, or in another method. We found too few measured constants of this sort to check it. As a rough guide, this is the check of our binding constants. Against 553 binding constants that were measured, or follow from measured constants, ωB97M-V's values with no outer waters were 9.3 powers of ten off on average (185% of their mean size), with a mean error of +9.3.", {"for": ["n = 1"], "about": "The local approximation can err more for a metal's oxo ions than for other species. On seven such reactions it was within 0.04 eV of canonical CCSD(T) for four, and off by 1.0, 2.2 and 2.3 powers of ten for the rest, the last being for HMnO₄'s pKa with no outer waters, which it puts at −2.0 against the canonical −4.3 (about 50% off)."}], "members": [{"member": "n = 1", "note": "[WO₃(OH)]⁻ + C₃H₄O₄ ⇌ [WO₂(C₃H₂O₄)(OH)(H₂O)]⁻.", "ωB97M-V": 4.5, "PBE0-D3(BJ)": 3.3, "r²SCAN-D4": 5.1, "LC-ωPBE-D3(BJ)": 4.8, "CCSD(T)": 3.2}, {"member": "n = 2", "note": "[WO₂(C₃H₂O₄)(OH)(H₂O)]⁻ + C₃H₄O₄ ⇌ [WO₂(C₃H₃O₄)₂(OH)]⁻ + H₂O.", "ωB97M-V": -1.1, "PBE0-D3(BJ)": 0.0, "r²SCAN-D4": 0.2, "LC-ωPBE-D3(BJ)": -0.6}], "agreement": {"margin": 0.5, "all methods": {"on_each_member's_sign": {"agree": 1, "disagree": 0, "too_close_to_tell": 1}, "on_each_pair's_order": {"agree": 1, "disagree": 0}}, "PBE0-D3(BJ) against ωB97M-V": {"on_each_member's_sign": {"agree": 1, "disagree": 0, "too_close_to_tell": 1}, "on_each_pair's_order": {"agree": 1, "disagree": 0}, "mean_difference": -0.05, "mean_absolute_difference_as_percent_of_the_mean_size": 41.1, "mean_absolute_difference_in_changes_between_members_as_percent_of_their_mean_size": 41.1}, "r²SCAN-D4 against ωB97M-V": {"on_each_member's_sign": {"agree": 1, "disagree": 0, "too_close_to_tell": 1}, "on_each_pair's_order": {"agree": 1, "disagree": 0}, "mean_difference": 0.95, "mean_absolute_difference_as_percent_of_the_mean_size": 33.9, "mean_absolute_difference_in_changes_between_members_as_percent_of_their_mean_size": 12.5}, "LC-ωPBE-D3(BJ) against ωB97M-V": {"on_each_member's_sign": {"agree": 2, "disagree": 0}, "on_each_pair's_order": {"agree": 1, "disagree": 0}, "mean_difference": 0.4, "mean_absolute_difference_as_percent_of_the_mean_size": 14.3, "mean_absolute_difference_in_changes_between_members_as_percent_of_their_mean_size": 3.6}}}, {"quantity": "the product's shortest bond from the centre to that ligand, in Å", "methods_and_checks": ["B3LYP-D4 in C-PCM water, with no outer waters. Each species' form was chosen by ωB97M-V, allowing for outer waters, and so needn't be its lowest without them, or in another method."], "members": [{"member": "n = 1", "note": "In [WO₂(C₃H₂O₄)(OH)(H₂O)]⁻.", "B3LYP-D4": 2.035}, {"member": "n = 2", "note": "In [WO₂(C₃H₃O₄)₂(OH)]⁻.", "B3LYP-D4": 2.031}]}]}